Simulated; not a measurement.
{"formula": "NiCu3", "space_group": "Pm-3m", "property": "dilute substitutional solute", "of": {"solute": "Sb"}, "method": {"name": "r²SCAN supercell, relaxed in a fixed cell and corrected for its strain", "program": "dft", "known_error": "In pure non-magnetic metals, plain r²SCAN missed 22 measured heats of solution by 0.13 eV on average and up to 0.5, 32 changes of volume by 0.6 Å³ and up to 3.8, with transition metals' the worst, and 18 bindings with a vacancy by 0.07 eV and up to 0.2, and all three heats at saturation were 0.3 to 0.7 eV too high; no compound was checked."}, "notes": ["One atom of Sb took the place of one of Cu or Ni in a supercell of 64 atoms that repeats every 10.0 Å, and the atoms were relaxed in the fixed cell. Each of two unlike sites was calculated.", "No site between the atoms was calculated. Each relaxation kept its starting symmetry, so a lower form with less would have been missed. Zero-point motion and the entropy of vibrations are left out."], "caution": "Some of these results are doubtful; see the notes after them.", "structure": {"cell": {"a": 3.544}, "sites": [["Ni", "1a", 0, 0, 0], ["Cu", "3c", 0, 0.5, 0.5]], "relaxed_in": "r²SCAN", "starting_structure": "an ordered model of a disordered alloy, made by putting other elements into a structure from the Materials Project or the Crystallography Open Database and relaxing it with the learned potential PET-OMat"}, "values": {"replaces": "Cu", "heat_of_solution_from_its_element_eV": -0.29, "chemical_potential_of_the_replaced_atom_for_that_heat_from_its_element_eV": 0.0, "heat_of_solution_at_saturation_eV": 0.22, "change_of_volume_Å3_per_solute_atom": 9.8}, "ground_state": {"method": "r²SCAN", "program": "dft", "energy_above_hull_meV_per_atom": 32, "magnetic_order": "none"}, "notes_on_the_results": {"notes": ["Its heat of solution on Cu is −0.29 eV, counted from rhombohedral Sb (space group R-3m), so dissolving it gives off heat. That is for the growth of the host that favours the solute most, with a chemical potential, counted from the element at 0 K, of 0.00 eV for Cu, in equilibrium with elemental Ni. It would be 0.28 eV on Ni, in the growth that favours each. At saturation the heat on Cu is 0.22 eV, with chemical potentials, counted from the elements at 0 K, of −0.51 eV for Sb and 0.00 eV for Cu, in equilibrium with elemental Cu and solid NiSb from the Materials Project. The higher that is, the less dissolves. The host lies 32 meV per atom above its competing phases, which set the chemical potentials. Its own atoms' are on average that much higher, and one element's may be several times that, which would shift the heats.", "Relaxing moves the nearest atoms: 4 Ni by 0.01 Å outwards on average; 8 Cu by 0.09 Å outwards on average. By the cell's stress and the host's bulk modulus, each atom of Sb would swell the crystal by 9.8 Å³, or 88% of a mean atom's volume. For the fixed cell's strain, 0.05 eV has been taken off its energy there. For so large a misfit, larger cells changed the heats by up to 0.2 eV in our tests. No moment was put on the solute.", "The remaining notes are on the crystal's structure and ground state.", "Another structure of this formula, one built by analogy with a form of PdCu₃, in space group P4/mmm, lies 6 meV per atom below the crystal."]}, "run_times": {"this_property": ["Choice of a supercell: 2 s on 16 vCPUs (AMD EPYC).", "r²SCAN single point, 3 runs (4 atoms, 3,456 k-points): 5 to 6 s each on 4 vCPUs (AMD EPYC), summing to 17 s.", "r²SCAN single point, 4 runs (64 atoms): from 35 s (3×3×3 k-mesh, spin-polarised) to 2.0 min (6×6×6 k-mesh) on 16 vCPUs (AMD EPYC), summing to 4.4 min.", "r²SCAN relaxation in a fixed cell, 4 runs (64 atoms, 3×3×3 k-mesh): from 22 s (4 steps) to 37 s (5 steps) on 16 vCPUs (AMD EPYC), summing to 2.0 min.", "Together these used 1.7 vCPU-hours.", "Its runs, timed or not, include those on the perfect crystal, but not any shared ones behind its elements' energies and its competing phases."]}}